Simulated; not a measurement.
{"formula": "TiMnRu2", "space_group": "P4/mmm", "property": "plasma frequency and Fermi velocity", "method": {"name": "r²SCAN", "program": "The DFT code and BoltzTraP2 26.3.1", "known_error": "In our tests on 28 metals, its plasma frequencies missed the measured ones by 13% in the median and were mostly too high, most of all in the magnets Fe and FeSn, at 1.7 and 2.6 times the measured."}, "notes": ["BoltzTraP2 interpolated the bands from 336 irreducible k-points. The sums over the Fermi surface are at 300 K, without spin–orbit coupling. The plasma frequency is Drude's, unscreened. All electrons are taken to have one mean free path λ, which isn't calculated. Correlations that make electrons heavier are left out.", "These are the figures of the magnetic order that is given, and can change much with that order.", "The remaining notes are on the crystal's structure and ground state.", "r²SCAN can give a metal moments that are too large, or that the real one lacks, and can choose the wrong order."], "values": {"plasma_frequency_eV": 4.66, "rms_fermi_velocity_1e5_m_per_s": 4.98, "resistivity_times_mean_free_path_1e-16_ohm_m2": 12.4, "lowest_plasma_frequency_eV": 4.61, "highest_plasma_frequency_eV": 4.76, "resistivity_times_mean_free_path_along_best_axis_1e-16_ohm_m2": 11.8, "resistivity_times_mean_free_path_along_worst_axis_1e-16_ohm_m2": 12.8, "spin_polarisation_of_current_percent": 12}, "structure": {"cell": {"a": 4.259, "c": 3.064}, "sites": [["Ti", "1a", 0, 0, 0], ["Mn", "1c", 0.5, 0.5, 0], ["Ru", "2e", 0, 0.5, 0.5]], "relaxed_in": "r²SCAN", "starting_structure": "a calculated one from the Alexandria database"}, "ground_state": {"method": "r²SCAN", "program": "dft", "energy_above_hull_meV_per_atom": 0, "magnetic_order": "ferromagnetic"}, "notes_on_the_results": {"notes": ["The plasma frequency is 4.61 eV in the ab plane and 4.76 along c, with a root mean square of 4.66.", "The resistivity times λ is 12.8 × 10⁻¹⁶ Ω m² in the ab plane and 11.8 along c, with a harmonic mean of 12.4.", "The mean plasma frequency is 3.49 eV for the majority spin and 3.09 eV for the minority spin, which add in squares. In these sums the two spins have 0.37 and 0.10 states per eV and atom, with root-mean-square velocities of 4.19 and 7.23 × 10⁵ m/s. With one relaxation time, the current's spin polarisation is 12%, in favour of the majority spin."]}, "run_times": {"this_property": ["r²SCAN single point with band energies, 3 runs (4 atoms, 3,744 k-points, spin-polarised): from 11 s (bands at 135 k-points) to 12 s (bands at 320 k-points) on 16 vCPUs (AMD EPYC), summing to 34 s.", "BoltzTraP2, band interpolation and Boltzmann transport, 2 runs (4 atoms, 13 bands): 28 s (336 irreducible k-points) and 29 s (135 irreducible k-points) on 4 vCPUs (AMD EPYC).", "Together these used 13 vCPU-minutes."]}}